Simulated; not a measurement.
{"formula": "Rb2Li2TeSe", "space_group": "P4mm", "property": "band gap", "method": {"name": "HSE06, without phonons or spin–orbit coupling, but for the values that name the coupling", "program": "dft", "known_error": "In our tests on 150 semiconductors to which it gave 1 to 4 eV, HSE06 missed the measured gap by 0.3 eV on average, and was up to about 1 eV too narrow in ionic ones."}, "notes": ["The change that spin–orbit coupling makes to the gap is from HSE06 made self-consistent with it.", "In our tests on 16 gaps under 4 eV, HSE06 with the coupling was 0.2 eV narrower than measured on average, and it can be 1 eV narrower in an ionic crystal."], "values": {"band_gap_eV": 3.14, "gap_type": "indirect", "valence_top_at": "Z", "conduction_bottom_at": "Γ", "least_direct_gap_eV": 3.19, "least_direct_gap_at": "Γ", "band_gap_with_spin_orbit_eV": 2.91, "least_direct_gap_with_spin_orbit_eV": 2.96}, "structure": {"cell": {"a": 4.744, "c": 7.699}, "sites": [["Rb", "1a", 0, 0, 0], ["Rb", "1b", 0.5, 0.5, 0.3171], ["Li", "2c", 0.5, 0, 0.6803], ["Te", "1a", 0, 0, 0.4817], ["Se", "1b", 0.5, 0.5, 0.8533]], "relaxed_in": "r²SCAN+rVV10", "starting_structure": "a calculated one from the Open Quantum Materials Database"}, "ground_state": {"method": "r²SCAN+rVV10", "program": "dft", "energy_above_hull_meV_per_atom": 15, "band_gap_eV": 2.79, "band_gap_with_spin_orbit_eV": 2.58, "magnetic_order": "none"}, "run_times": {"this_property": ["HSE06 single point with band energies (6 atoms, 75 k-points, bands at 3 k-points): 21 s on 16 vCPUs (Intel Xeon).", "HSE06 single point (6 atoms, 32 k-points): 6 s on 16 vCPUs (AMD EPYC).", "HSE06+SOC single point (6 atoms, 32 k-points): 76 s on 16 vCPUs (Intel Xeon).", "Together these used 27 vCPU-minutes."]}}